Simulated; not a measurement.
{"film": "amorphous InGaZnO₄ (cooled at 270 K/ps)", "defect": "an oxygen vacancy", "method": "Plane-wave PAW DFT in VASP 6.6.1, with the potentials In_d, Ga_d_GW, Zn, O and H, at 450 eV, in a periodic amorphous cell of about 72 metal atoms, made self-consistent at the one k-point (¼, ¼, ¼). Each run begins with a rough one in PBEsol, which in a charged cell gives a BRMIX warning, as it starts from neutral atoms. Every run is a single point at a structure that r²SCAN relaxed in our DFT code, in a cell that a learned potential had quenched. A defect's structure is a minimum from a search about one site. It needn't be the lowest there, nor its charge the stable one. The cell has one defect for about 100 O, and a uniform background cancels any charge. Its O are matched to the perfect film's by the least movement, which also names any vacant site, and a distance from the defect is from the nearest of that site and its H. The O K edge is the absorption of X-rays by one O's 1s electron, in the dipole approximation, as the mean of three polarisations. The cell is made self-consistent, without spin, with a whole 1s electron or half of one taken from that O and from the cell, in the meta-GGA r²SCAN or LAK. With that density held, the empty levels are found at four special k-points. A line's energy is its level, plus the cost in total energy of the whole hole in the same functional, plus one constant for each method, which puts crystalline ZnO's highest peak at 537.6 eV, the median of seven published spectra, which span 1.1 eV. Lines are Gaussians, 1 eV wide at half height, and there are no vibrations or excitations of a second electron. Everything is for 528 to 548 eV. The edge is where the cross-section first reaches 0.25 Mb, the mean energy is weighted by it, and a peak is a maximum that stands out by 3% of the highest. An initial-state shift is the depth of r²SCAN's 1s level with no hole, less the mean in the perfect cell. For that, the levels of the half of the atoms that lie furthest from the defect are aligned with the perfect cell's. The O is the hydroxyl's, or at a vacancy the one within 4 Å whose level the vacancy changes most, up or down. It's compared with the O at the same site of the perfect film. A film's spectrum would be the mean over all its O. The initial-state shifts aren't corrected for the charged defect's periodic images or background. In, Ga and Zn count as bonded to O within 2.65, 2.35 and 2.5 Å, and to H within 2.45, 2.2 and 2.25, and H to O within 1.3.", "film's_making": "The film is modelled by 8 cubic, periodic and stoichiometric cells of 168 atoms, with no surface and no hydrogen of their own. A learned potential cooled each from a melt, at 270 K/ps from 1,900 to 700 K, at no pressure. r²SCAN relaxed the cells to zero pressure, though a cube keeps a shear stress of about 1 GPa, and aged them: it put a vacancy (neutral, and +2) or a proton at each O, or a hydride beside each metal atom, relaxed, undid that and relaxed again, and kept any form that was over 0.04 eV lower with no O–O or metal–metal bond. A wider search can still find lower ones. A sputtered or ALD film isn't made so, and its structure may differ.", "known_errors": "At three sites in r²SCAN with a whole hole, a 3×3×3 mesh in place of the four k-points changed the cross-section by 1% on average, and moved the edge and peaks by at most 0.1 eV, though a faint peak can come or go. No larger cell was tried, and no second code has repeated a spectrum.", "lab_check": "Six measured peaks of crystalline β-Ga₂O₃, In₂O₃ and Mg(OH)₂ were compared with our nearest ones. On the scale that we had fixed beforehand, from the highest peaks of ZnO and MgO, r²SCAN's with a whole hole were 1.0 eV off on average, or 30% of the peaks' spacing, which misses our bar of 15%. That matched different peaks of MgO, so after seeing the spectra we set the scale here on ZnO alone. On it the miss is 0.5 eV (15%) with a whole hole in either functional, which is no fresh test. Half a hole does as well on the oxides, but gives no separate first peak in the hydroxide. The heights weren't checked, and we found no measured spectrum of a film like these or of a defect.", "series": "O K edges: oxygen vacancies in amorphous InGaZnO₄ (cooled at 270 K/ps)", "cell": {"name": "cell 6, site 118", "atoms_with_no_defect": "In24 Ga24 Zn24 O96", "side_Å": 12.91, "film's_density_g/cm³": 5.75}, "charge": "+2", "metals_about_the_vacant_site_in_the_perfect_film": "InZn3", "atoms_within_4_Å_of_the_defect_or_described_below,_by_their_numbers_in_this_cell,_xyz_in_Å": "the vacant site: 0.00 0.00 0.00; Zn 70: 0.55 -1.14 1.46; Zn 61: -1.59 1.14 -0.71; O 114: -0.07 1.06 -1.84; O 79: -0.37 -2.21 0.15; O 82: -2.17 0.58 1.15; In 10: 1.36 -0.42 -2.15; Zn 66: -1.46 -2.01 -1.54; O 75: 2.28 -1.70 -0.81; O 90: 0.23 -0.05 2.95; O 112: -2.65 -0.56 -1.35; O 119: 2.85 0.71 1.36; Ga 27: -1.43 0.78 2.82; O 84: 2.81 1.03 -1.52; Ga 40: 2.75 1.96 0.04; O 127: 0.05 -2.04 -2.76; O 88: 1.97 -2.23 2.08; O 137: 1.62 3.15 0.94; O 146: -2.22 2.98 -0.66; In 23: 1.04 -3.50 -1.03; O 126: -0.97 2.57 2.69; In 5: 3.50 -1.28 0.98; In 19: -3.79 -0.61 0.51; In 16: -1.77 -3.30 1.29", "about_this_form": ["The film doesn't go back once this defect is undone, so its changes include a lasting rearrangement."], "O": "atom 79", "is": "the most changed O within 4 Å", "neighbours_(and_how_many_O_each_metal_has)": "Zn at 1.93 Å (3 O), Zn at 2.02 Å (4 O), In at 2.10 Å (5 O), In at 2.25 Å (6 O)", "from_the_defect_Å": 2.25, "in_the_perfect_film": "Zn at 1.96 Å (4 O), In at 2.10 Å (4 O), In at 2.24 Å (6 O), In at 2.37 Å (6 O)", "moved_from_there_Å": 0.71, "initial-state_shift_in_r²SCAN_eV": 0.56, "of_which_the_change_from_the_perfect_film_eV": 0.67, "absorption_in_the_perfect_film": {"cross-section_in_Mb_at_every_0.5_eV_from_528_eV": {"r²SCAN, whole hole": "0.00 0.00 0.00 0.00 0.01 0.03 0.09 0.22 0.42 0.65 0.76 0.79 0.85 0.95 1.01 0.90 0.79 0.77 0.74 0.72 0.69 0.65 0.61 0.57 0.52 0.48 0.45 0.44 0.45 0.41 0.37 0.33 0.28 0.24 0.22 0.24 0.26 0.26 0.28 0.28 0.30", "r²SCAN, half a hole": "0.00 0.00 0.00 0.00 0.02 0.06 0.15 0.27 0.46 0.60 0.64 0.71 0.88 1.08 1.08 0.95 0.92 0.94 0.97 0.94 0.92 0.88 0.79 0.70 0.65 0.62 0.60 0.60 0.58 0.51 0.44 0.38 0.32 0.28 0.29 0.30 0.30 0.30 0.31 0.32 0.33", "LAK, whole hole": "0.00 0.00 0.00 0.00 0.01 0.03 0.10 0.23 0.41 0.62 0.71 0.76 0.86 1.00 1.02 0.86 0.76 0.72 0.70 0.67 0.65 0.62 0.58 0.56 0.51 0.46 0.43 0.43 0.44 0.41 0.37 0.33 0.28 0.24 0.22 0.23 0.24 0.26 0.27 0.27 0.29"}, "peaks_in_eV_(and_Mb)": {"r²SCAN, whole hole": "534.9 (1.01)", "r²SCAN, half a hole": "534.7 (1.12), 536.9 (0.97)", "LAK, whole hole": "534.8 (1.04)"}, "edge_eV": {"r²SCAN, whole hole": 531.58, "r²SCAN, half a hole": 531.43, "LAK, whole hole": 531.58}, "mean_energy_eV": {"r²SCAN, whole hole": 538.02, "r²SCAN, half a hole": 538.23, "LAK, whole hole": 538.0}}, "absorption_with_the_defect": {"cross-section_in_Mb_at_every_0.5_eV_from_528_eV": {"r²SCAN, whole hole": "0.00 0.00 0.00 0.00 0.00 0.00 0.01 0.07 0.26 0.61 0.96 1.08 0.90 0.76 0.73 0.78 0.83 0.78 0.78 0.80 0.79 0.72 0.60 0.52 0.52 0.52 0.45 0.39 0.41 0.44 0.43 0.40 0.38 0.36 0.34 0.32 0.31 0.30 0.30 0.30 0.29", "r²SCAN, half a hole": "0.00 0.00 0.00 0.00 0.00 0.01 0.05 0.15 0.32 0.58 0.89 1.00 0.92 0.88 0.90 0.92 0.84 0.85 0.96 1.03 0.98 0.86 0.70 0.67 0.72 0.66 0.55 0.52 0.56 0.58 0.54 0.49 0.46 0.43 0.39 0.37 0.35 0.35 0.35 0.33 0.32", "LAK, whole hole": "0.00 0.00 0.00 0.00 0.00 0.00 0.02 0.09 0.33 0.67 0.94 1.00 0.83 0.74 0.72 0.77 0.81 0.76 0.77 0.78 0.74 0.67 0.56 0.49 0.51 0.51 0.44 0.39 0.40 0.43 0.42 0.38 0.36 0.35 0.33 0.32 0.30 0.30 0.30 0.30 0.28"}, "peaks_in_eV_(and_Mb)": {"r²SCAN, whole hole": "533.4 (1.09), 535.9 (0.83), 542.7 (0.44)", "r²SCAN, half a hole": "533.4 (1.00), 535.3 (0.93), 537.5 (1.03), 540.0 (0.72), 542.4 (0.58)", "LAK, whole hole": "533.3 (1.01), 535.9 (0.81), 537.3 (0.79), 542.6 (0.43)"}, "edge_eV": {"r²SCAN, whole hole": 531.98, "r²SCAN, half a hole": 531.81, "LAK, whole hole": 531.88}, "mean_energy_eV": {"r²SCAN, whole hole": 538.37, "r²SCAN, half a hole": 538.57, "LAK, whole hole": 538.33}}, "change_from_the_perfect_film_eV": {"edge": {"r²SCAN, whole hole": 0.4, "r²SCAN, half a hole": 0.38, "LAK, whole hole": 0.3}, "mean energy": {"r²SCAN, whole hole": 0.36, "r²SCAN, half a hole": 0.33, "LAK, whole hole": 0.33}}, "run_times": ["r²SCAN ground state, with core levels and field gradients, in VASP, 2 runs (167 to 168 atoms): 670 to 1,153 s each on 16 vCPUs (AMD EPYC, Intel Xeon).", "r²SCAN single point with a core hole, and its absorption at that density, in VASP, 2 runs (167 to 168 atoms): 2,337 to 4,360 s each on 16 vCPUs (AMD EPYC, Intel Xeon).", "r²SCAN single point with half a core hole, and its absorption at that density, in VASP, 2 runs (167 to 168 atoms): 2,168 to 3,169 s each on 16 vCPUs (AMD EPYC, Intel Xeon).", "LAK single point with a core hole, and its absorption at that density, in VASP, 2 runs (167 to 168 atoms): 3,211 to 6,467 s each on 16 vCPUs (AMD EPYC, Intel Xeon).", "LAK ground state, with core levels and field gradients, in VASP, 2 runs (167 to 168 atoms): 645 to 903 s each on 16 vCPUs (AMD EPYC, Intel Xeon)."]}